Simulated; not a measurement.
{"formula": "HfTaCo2H6", "space_group": "Amm2", "property": "plasma frequency and Fermi velocity", "method": {"name": "r²SCAN", "program": "The DFT code and BoltzTraP2 26.3.1", "known_error": "In our tests on 28 metals, its plasma frequencies missed the measured ones by 13% in the median and were mostly too high, most of all in the magnets Fe and FeSn, at 1.7 and 2.6 times the measured."}, "notes": ["BoltzTraP2 interpolated the bands from 1020 irreducible k-points. The sums over the Fermi surface are at 300 K, without spin–orbit coupling, averaged over magnetic domains. The plasma frequency is Drude's, unscreened. All electrons are taken to have one mean free path λ, which isn't calculated. Correlations that make electrons heavier are left out.", "These are the figures of the magnetic order that is given, and can change much with that order.", "The remaining notes are on the crystal's structure and ground state.", "r²SCAN can give a metal moments that are too large, or that the real one lacks, and can choose the wrong order.", "r²SCAN puts the magnetic metals Cr, Fe and Co too low in energy beside many of their compounds, so this crystal's energy above the hull may be too high."], "caution": "The crystal's structure or ground state is in some doubt; see the notes after the results.", "structure": {"cell": {"a": 4.261, "b": 3.41, "c": 10.08}, "sites": [["Hf", "2a", 0, 0, 0], ["Ta", "2b", 0.5, 0, 0.2677], ["Co", "2a", 0, 0, 0.7073], ["Co", "2b", 0.5, 0, 0.5609], ["H", "2a", 0, 0, 0.2135], ["H", "2b", 0.5, 0, 0.0624], ["H", "4c", 0.2533, 0, 0.437], ["H", "4c", 0.2675, 0, 0.8196]], "relaxed_in": "r²SCAN", "starting_structure": "a calculated one, made by putting other elements into a structure from the Materials Project or the Crystallography Open Database and relaxing it with the learned potential PET-OMat"}, "values": {"plasma_frequency_eV": 2.41, "rms_fermi_velocity_1e5_m_per_s": 2.58, "resistivity_times_mean_free_path_1e-16_ohm_m2": 23.9, "lowest_plasma_frequency_eV": 1.71, "highest_plasma_frequency_eV": 2.84, "resistivity_times_mean_free_path_along_best_axis_1e-16_ohm_m2": 18.1, "resistivity_times_mean_free_path_along_worst_axis_1e-16_ohm_m2": 45.6}, "ground_state": {"method": "r²SCAN", "program": "dft", "energy_above_hull_meV_per_atom": 14, "magnetic_order": "antiferromagnetic"}, "notes_on_the_results": {"notes": ["The plasma frequency is 2.84 eV along a, 2.54 along c and 1.71 along b, with a root mean square of 2.41. On their own k-mesh, these sums have 0.24 states per eV and atom at the Fermi level.", "The resistivity times λ is 18.1 × 10⁻¹⁶ Ω m² along a, 20.6 along c and 45.6 along b, with a harmonic mean of 23.9.", "The remaining notes are on the crystal's structure and ground state.", "In its magnetic order, a distortion strains the crystal by up to 0.2% and shifts atoms by up to 0.04 Å, which is averaged out in the structure that is given."]}, "run_times": {"this_property": ["r²SCAN single point with band energies, 6 runs (20 atoms, 640 k-points, spin-polarised): from 32 s (bands at 144 k-points) to 2.3 min (bands at 510 k-points) on 16 vCPUs, summing to 9.2 min.", "BoltzTraP2, band interpolation and Boltzmann transport, 3 runs (20 atoms, 10 bands): from 4 s (144 irreducible k-points) to 8 s (1,020 irreducible k-points) on 4 vCPUs (AMD EPYC), summing to 17 s.", "Together these used 2.5 vCPU-hours."]}}